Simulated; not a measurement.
{"film": "amorphous In–Ga–Zn oxide (In:Ga:Zn = 5:1:3)", "defect": "an oxygen vacancy", "method": "Plane-wave PAW DFT in VASP 6.6.1, with the potentials In_d, Ga_d_GW, Zn, O and H, at 450 eV, in a periodic amorphous cell of about 72 metal atoms, made self-consistent at the one k-point (¼, ¼, ¼). Each run begins with a rough one in PBEsol, which in a charged cell gives a BRMIX warning, as it starts from neutral atoms. Every run is a single point at a structure that r²SCAN relaxed in our DFT code, in a cell that a learned potential had quenched. A defect's structure is a minimum from a search about one site. It needn't be the lowest there, nor its charge the stable one. The cell has one defect for about 100 O, and a uniform background cancels any charge. Its O are matched to the perfect film's by the least movement, which also names any vacant site, and a distance from the defect is from the nearest of that site and its H. r²SCAN and LAK are meta-GGAs, and HSE06 is a screened hybrid. A hyperfine coupling, as ESR or ENDOR sees it, is between the cell's one unpaired electron and a nucleus, with the atoms at rest, scalar relativity and no spin–orbit coupling. It has an isotropic (Fermi contact) part and a dipolar one, and its principal values include both. The core's polarisation is included for O, and left out for the metals. The nuclear g-factors are 5.586 for ¹H, −0.758 for ¹⁷O, 1.231 for ¹¹⁵In, 1.344 for ⁶⁹Ga and 0.350 for ⁶⁷Zn, from PySCF's table. An atom's spin is that within its own sphere, so the atoms' spins add up to less than one, and H's small sphere holds only about 37% of a neutral H atom's. The spread is the share of the atoms over which the spin lies, by the participation ratio of their spins' sizes. The pattern's standard deviation is that in field of all the ESR lines together, resolved splittings included, from the couplings of all the cell's In, Ga and H, taken as those isotopes, over all directions, at a g of 2 and in a much greater field. It isn't one line's width, and where one nucleus gives most of it, ESR may see separate lines. In, Ga and Zn count as bonded to O within 2.65, 2.35 and 2.5 Å, and to H within 2.45, 2.2 and 2.25, and H to O within 1.3.", "film's_making": "The film is modelled by 6 cubic, periodic and stoichiometric cells of 168 atoms, with no surface and no hydrogen of their own. A learned potential cooled each from a melt, at 10 K/ps from 1,900 to 700 K, at no pressure. 2 more of this film's cells were dropped for beginning to crystallise. r²SCAN relaxed the cells to zero pressure, though a cube keeps a shear stress of about 1 GPa, and aged them: it put a vacancy (neutral, and +2) or a proton at each O, or a hydride beside each metal atom, relaxed, undid that and relaxed again, and kept any form that was over 0.04 eV lower with no O–O or metal–metal bond. A wider search can still find lower ones. A sputtered or ALD film isn't made so, and its structure may differ.", "known_errors": "Such a form is almost never the stable one, and many sites have none. Of about 2,100, 99% lay over the mean of the two neighbouring charges in HSE06, and a neutral H atom by 1.7 to 3.2 eV. In eight small radicals in r²SCAN, each element's largest principal values were on average within 3% of those of PySCF with all electrons. In another, whose spin lies in a p orbital of O, r²SCAN's isotropic part there was 50% too large, and HSE06's 4%. At a Zn with spin in its d shell, the core's term that is left out can exceed the isotropic coupling. In six defects' cells in r²SCAN, four k-points moved the largest isotropic coupling by at most 3%, though in three the gap closed, so a larger cell, which wasn't tried, might not hold the electron so. LAK's and HSE06's values are at r²SCAN's structure, and would differ at their own. No second code has repeated a film.", "lab_check": "Against the largest principal values at ten nuclei, of interstitial Zn in ZnSe, H in CaF₂, muonium in MgO and the radicals ZnH, GaO and InO, HSE06's median miss was 5%, with eight within 30%, which passes our bars of 15% and three quarters. r²SCAN's was 5%, and LAK's 6%. But the only Ga and In among them, in GaO and InO, were 46 and 68% too small in HSE06, 30 and 44% in r²SCAN, and 10 and 12% in LAK. We found no measured coupling of a vacancy, or in a film.", "series": "Hyperfine couplings: oxygen vacancies in amorphous In–Ga–Zn oxide (In:Ga:Zn = 5:1:3)", "cell": {"name": "cell 2, site 113", "atoms_with_no_defect": "In40 Ga8 Zn24 O96", "side_Å": 12.97, "film's_density_g/cm³": 6.31}, "charge": "+1", "metals_about_the_vacant_site_in_the_perfect_film": "In2GaZn", "electrons": "one more than O²⁻, OH⁻, H⁻ and H₂ need", "spin's_spread": {"r²SCAN": 0.045, "LAK": 0.044, "HSE06": 0.038}, "atom_with_the_most_spin_in_its_sphere": {"r²SCAN": "Ga 45", "LAK": "Ga 45", "HSE06": "Ga 45"}, "nuclei,_which_are_any_H_and_the_atoms_with_the_most_spin_or_contact_density": [{"nucleus": "⁶⁹Ga of atom 45", "neighbours": "O at 1.82, 1.86 and 1.87 Å; nearest metal Zn at 2.63 Å", "from_the_defect_Å": 1.84, "in_the_perfect_film": "O at 1.80, 1.84, 1.86 and 1.86 Å; nearest metal Zn at 2.99 Å", "moved_from_there_Å": 0.27, "spin_in_s,_p_and_d": {"r²SCAN": "0.069 0.109 0.008", "LAK": "0.074 0.110 0.007", "HSE06": "0.076 0.118 0.010"}, "isotropic_coupling_MHz": {"r²SCAN": 1294, "LAK": 1380, "HSE06": 1403}, "principal_values_MHz": {"r²SCAN": [1221, 1222, 1438], "LAK": [1302, 1303, 1534], "HSE06": [1324, 1325, 1558]}}, {"nucleus": "⁶⁷Zn of atom 48", "neighbours": "O at 1.87, 1.94 and 2.02 Å; nearest metal Ga at 2.63 Å", "from_the_defect_Å": 1.96, "in_the_perfect_film": "O at 1.87, 2.00, 2.00 and 2.00 Å; nearest metal Ga at 2.99 Å", "moved_from_there_Å": 0.23, "spin_in_s,_p_and_d": {"r²SCAN": "0.028 0.054 0.023", "LAK": "0.029 0.056 0.021", "HSE06": "0.033 0.057 0.019"}, "isotropic_coupling_MHz": {"r²SCAN": 122, "LAK": 121, "HSE06": 138}, "principal_values_MHz": {"r²SCAN": [108, 114, 145], "LAK": [106, 112, 145], "HSE06": [124, 162]}}, {"nucleus": "¹⁷O of atom 129", "neighbours_(and_how_many_O_each_metal_has)": "Zn at 1.87 Å (3 O), Zn at 2.01 Å (4 O), In at 2.16 Å (5 O), In at 2.34 Å (6 O)", "from_the_defect_Å": 3.56, "in_the_perfect_film": "Zn at 1.87 Å (4 O), Zn at 1.99 Å (4 O), In at 2.12 Å (4 O), In at 2.49 Å (6 O)", "moved_from_there_Å": 0.13, "spin_in_s,_p_and_d": {"r²SCAN": "0.003 0.062 0.000", "LAK": "0.003 0.061 0.000", "HSE06": "0.003 0.055 0.000"}, "isotropic_coupling_MHz": {"r²SCAN": -22.4, "HSE06": -21.6}, "principal_values_MHz": {"r²SCAN": [-10.3, -10.5, -46.6], "LAK": [-14.5, -15.0, -48.3], "HSE06": [-10.6, -10.7, -43.5]}}, {"nucleus": "¹⁷O of atom 151", "neighbours_(and_how_many_O_each_metal_has)": "Ga at 1.82 Å (3 O), Zn at 2.01 Å (5 O), Zn at 2.02 Å (5 O), In at 2.40 Å (6 O)", "from_the_defect_Å": 2.68, "in_the_perfect_film": "Ga at 1.80 Å (4 O), Zn at 1.96 Å (5 O), Zn at 2.02 Å (5 O), In at 2.22 Å (6 O)", "moved_from_there_Å": 0.27, "spin_in_s,_p_and_d": {"r²SCAN": "0.003 0.056 0.000", "LAK": "0.003 0.060 0.000", "HSE06": "0.003 0.053 0.000"}, "isotropic_coupling_MHz": {"r²SCAN": -22.3, "HSE06": -20.4}, "principal_values_MHz": {"r²SCAN": [-10.7, -11.0, -45.3], "LAK": [-13.2, -13.9, -48.1], "HSE06": [-9.3, -9.5, -42.3]}}, {"nucleus": "¹¹⁵In of atom 21", "neighbours": "O at 2.03, 2.05, 2.14, 2.16 and 2.46 Å; nearest metal Zn at 2.90 Å", "from_the_defect_Å": 4.42, "in_the_perfect_film": "O at 2.03, 2.04, 2.08 and 2.12 Å; nearest metal Zn at 2.95 Å", "moved_from_there_Å": 0.2, "spin_in_s,_p_and_d": {"r²SCAN": "-0.001 -0.001 0.000", "LAK": "-0.001 -0.002 0.000", "HSE06": "-0.001 -0.001 0.000"}, "isotropic_coupling_MHz": {"r²SCAN": -25.2, "LAK": -27.8, "HSE06": -23.1}, "principal_values_MHz": {"r²SCAN": [-24.7, -25.3, -25.7], "LAK": [-26.9, -27.9, -28.4], "HSE06": [-22.7, -23.2, -23.5]}}, {"nucleus": "¹¹⁵In of atom 22", "neighbours": "O at 2.11, 2.19, 2.21, 2.25, 2.34 and 2.42 Å; nearest metal Ga at 3.03 Å", "from_the_defect_Å": 4.7, "in_the_perfect_film": "O at 2.12, 2.20, 2.20, 2.26, 2.30 and 2.44 Å; nearest metal Ga at 3.08 Å", "moved_from_there_Å": 0.08, "spin_in_s,_p_and_d": {"r²SCAN": "0.001 0.000 0.000", "LAK": "0.001 0.000 0.000", "HSE06": "0.001 0.000 0.000"}, "isotropic_coupling_MHz": {"r²SCAN": 39.5, "LAK": 28.6, "HSE06": 32.7}, "principal_values_MHz": {"r²SCAN": [38.5, 39.4, 40.7], "LAK": [27.5, 28.4, 29.8], "HSE06": [31.8, 32.5, 33.9]}}], "ESR_pattern's_standard_deviation_mT": {"whole": {"r²SCAN": 52.3, "LAK": 55.6, "HSE06": 56.5}, "without_the_nucleus_that_adds_most": {"r²SCAN": 7.0, "LAK": 5.9, "HSE06": 5.9}}, "run_times": ["r²SCAN single point with spin, and hyperfine couplings, in VASP (167 atoms): 2,227 s on 16 vCPUs (AMD EPYC).", "LAK single point with spin, and hyperfine couplings, in VASP (167 atoms): 2,102 s on 16 vCPUs (Intel Xeon).", "HSE06 single point with spin, and hyperfine couplings, in VASP (167 atoms): 3,308 s on 32 vCPUs (Intel Xeon)."]}